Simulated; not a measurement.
{"film": "amorphous Sn–Zn oxide (Sn:Zn = 1:2)", "defect": "one H in an oxygen vacancy", "series": "Single H atoms in oxygen vacancies in amorphous Sn–Zn oxide (Sn:Zn = 1:2), from site to site", "method": "Plane-wave PAW DFT in our DFT code, at the one k-point (¼, ¼, ¼) and at the film's own fixed lattice. r²SCAN found the structures, with the middle of a smooth cutoff at 330 eV in the searches and then at 540 eV. HSE06, DD-PBE0 and HISS are single points at those structures, at 510 eV. DD-PBE0 has 1/ε∞ = 0.269 of exact exchange, by the film's calculated ε∞, and HISS is a double range-separated hybrid. An even number of electrons was relaxed without spin, and then tested for a lower magnetic state in r²SCAN, but in the hybrids only at saddles with a narrow gap. \"HSE06, relaxed\" is no single point, but has each structure converged again in HSE06. At each charge DFT relaxed starting structures about the site, and for a full shell that stayed there a learned potential proposed more. The lowest form at the site was taken, which needn't be the lowest in the cell. Where hops were searched, it then settled, step by step, into any lower minimum that it reaches with its electrons kept, either over less than 0.2 eV or, if that minimum is no hop away, by a way no higher than its lowest hop. Values are for the settled form unless they say otherwise. Only forms with the H on metal were searched, and a hydroxyl beside trapped electrons may lie lower, as one did by 1.1 eV in r²SCAN in a cell of amorphous SnO₂. Further electrons count as the defect's if a metal within 4.2 Å of the H has a good share of them, so their trap may be a new bond beside it. Some starts at −1 moved metals, an O or the H by 1 to 3 Å to make room for one, and how fast such a form arises is unknown. The learned potential followed up only the first round of those starts, and only where that gave a new or lower form. A formation energy has the Fermi level at the conduction edge, counts O from ½O₂ and H from ½H₂ at rest, and has Kumagai and Oba's correction for a charge's images. A level (q/q′) is the Fermi level at which those charges tie. Levels are counted from the same method's conduction edge in the perfect cell, with its atoms at rest, so a negative one is in the gap and a positive one in the band. That edge is at Γ, from a 2×2×2 mesh. Electrons that spread over more than a quarter of the atoms are the band's, and give no value. Atoms' shares and charges, lengths and harmonic wavenumbers are r²SCAN's. A free energy adds the ideal gas and three modes for each atom that comes or goes, and no other change in the film's vibrations or edges. To see whether the glass itself had relaxed, each full shell's form was undone, with any missing O put back in the best of up to 25 holes. A form one hop away wasn't, and may include such a gain. It's the end of one of the lowest few hops, and others may end lower. A metal counts as bonded to O and to H within 2.6 and 2.35 Å for Sn and 2.5 and 2.25 Å for Zn. A bond to O is broken or made if it passes that by 0.15 Å on both sides. Coordinates are in Å from the O, the vacant site, the H or the middle of two H.", "film's_making": "The film is modelled by 6 cubic and periodic cells of 154 atoms, with no surface and no hydrogen of their own. They're fully oxidised (Sn at +4, Zn at +2), so no cation dopes them, and they have no carriers. A learned potential cooled each from a melt, at 30 K/ps from 1,900 to 700 K, at no pressure. Its cations began mixed at random, and cells so small can't show whether they would separate. 1 more of this film's cells was dropped for beginning to crystallise. r²SCAN relaxed the cells to zero pressure, though a cube keeps a shear stress, mostly of 1 to 2 GPa, and aged them: it put a vacancy (neutral, and +2) or a proton at each O, or a hydride beside each metal atom, relaxed, undid that and relaxed again, and kept forms that were over 0.04 eV lower with no O–O or metal–metal bond. A wider search can still find lower ones. A sputtered or ALD film isn't made so, and its structure may differ.", "known_errors": "A random sample of defects was repeated, across some tens of amorphous oxides of In or Sn with various other cations. At the same structures, 34 r²SCAN levels differed in VASP by 0.03 eV, and 70 formation energies by 0.05 (root mean squares; 2 and 4% of the gap). From each method's conduction edge, 136 levels lay on average 0.53 eV higher in r²SCAN than in the RPA with G₀W₀'s edge, and 0.38 higher in HSE06 (20 and 14% of G₀W₀'s gap). DD-PBE0's and HISS's differed from the RPA's by 2 and 4% of it (root mean squares), though their gaps are 19 and 23% wider. None of those was a one-electron level, or that of a hydroxyl's own search. The following tests are of the same methods in amorphous In–Ga–Zn oxides, and not in this film. At 34 sites r²SCAN's search was repeated with twice the effort and another seed. Of their 60 forms, 49 kept their energy within 0.05 eV. Seven came out lower, by up to 0.4 eV (about 30% of r²SCAN's gap), and four higher, by up to 0.75. Forms in five compositions were relaxed again in cells eight times as large, in r²SCAN at the lower cutoff and with no new search. Some bare vacancies then gave their electrons to the band, and fell by 0.4 to 1.5 eV (30% of r²SCAN's gap or more), so the small cell can hold forms that a film wouldn't. They were all three neutral ones whose filled level lay within 0.3 eV of the conduction edge, three of 13 from there to 0.7, and seven of nine at +1 within 0.6, but none of 13 deeper forms. With electrons kept at the defect, 39 levels moved by 0.05 eV (root mean square; 4% of that gap), and 81 formation energies by 0.06, but 20 others, in which more than five atoms move over 0.5 Å, by 0.18 (15%). Those tests were made before starts that rearrange the film were added at −1. With about twice the starts, that form's energy then stayed within 0.05 eV at 11 of 16 sites, fell at two, by up to 0.7 eV (about half of r²SCAN's gap), and rose at three, by up to 0.5. In cells eight times as large, 20 forms with two electrons trapped beside one H were relaxed again too. Five of the nine whose filled level lay over r²SCAN's conduction edge or within 0.3 eV of it gave them to the band, but none of 11 deeper ones. With their electrons kept, their levels moved by 0.05 eV (root mean square; 3% of r²SCAN's gap).", "lab_check": "Nothing that this method gives for defects in this film has been checked against measurements. Against six measured amorphous oxides with Sn or Mg, HSE06's gaps were on average 31% too narrow, and HISS's and DD-PBE0's 12 and 15% off (root mean squares). What follows is of the same method in oxides of In, Ga and Zn alone. We found no measured thermodynamic level or formation energy of this defect in an amorphous film, so those and their trends with composition are unchecked. In crystalline ZnO, r²SCAN makes H on an O site a shallow donor, as is observed. Five of hydrogen's harmonic wavenumbers in crystalline ZnO and In₂O₃ were 5.3% from measured ones in r²SCAN (root mean square, with the stretches' anharmonicity taken out), which just misses our bar of 5%. This defect's two were 8% low and 5% high. HSE06's gap of amorphous InGaZnO₄ is 21% under measured ones, and DD-PBE0's and HISS's are 8 to 9% over.", "cell": {"atoms": "Sn22 Zn44 O88", "side_Å": 12.32, "film's_density_g/cm³": 5.98}, "site": "cell 4, site 98 (Sn2Zn), an O that was chosen at random, apart from its cell's others", "that_O_in_the_perfect_film": {"its_metals_(and_how_many_O_each_has)": "Zn at 1.99 Å (5 O), Sn at 2.02 Å (6 O), Sn at 2.03 Å (6 O)", "Bader_charge_e": -1.3, "electron's_potential_energy_over_the_mean_at_O_eV": 0.14, "atoms_within_3.5_Å_xyz": "O 0.00 0.00 0.00; Zn -0.31 0.75 -1.81; Sn 1.75 0.86 0.51; Sn -1.91 -0.29 0.65; O 1.51 1.58 -1.41; O -2.44 0.32 -1.35; O -1.15 -0.71 2.54; O -2.03 1.87 1.03; O -1.93 -2.29 0.12; O 2.99 -0.69 -0.07; Zn -0.68 3.00 0.02; O 1.85 0.12 2.46; Zn 2.02 -2.31 -0.36; O 0.94 -2.68 1.25; O 0.94 2.75 1.17; O 0.50 -2.67 -1.64; O -1.06 2.58 -1.85; Sn 0.68 -1.61 3.01"}, "cell's_gap_eV": {"r²SCAN": 1.11, "HSE06": 2.22, "DD-PBE0": 3.1, "HISS": 3.15, "HSE06, relaxed": 2.28}, "calculated_static_permittivity_in_the_correction": 14.5, "charges": [{"charge": "+1", "starting_structures": "27", "hydrogen_is": "H on metal", "hydrogen": [{"nearest_O_Å": 2.571, "its_metals": "Sn at 1.86 Å (5 O), Sn at 2.11 Å (5 O)", "Bader_charge_e": -0.46}], "from_the_chosen_site_Å": 0.29, "film's_change": {"furthest_move": "Zn by 0.48 Å", "bonds_broken": "2 Zn–O", "bonds_made": "1 Zn–O"}, "atoms_within_3.5_Å_xyz": "H 0.00 0.00 0.00; Sn 1.65 0.79 0.30; Sn -2.05 -0.36 0.36; Zn -0.42 0.82 -2.30; O 1.33 1.44 -1.66; O -1.24 -0.74 2.21; O -2.20 0.18 -1.65; O -2.14 1.77 0.65; O 1.76 0.07 2.24; O 0.82 -2.65 0.98; O 0.83 2.67 0.91; O 2.86 -0.75 -0.32; Zn -0.75 2.99 -0.23; O -2.02 -2.34 -0.14; Zn 1.96 -2.41 -0.60; Sn 0.58 -1.64 2.78; O 0.42 -2.66 -1.88", "H's_wavenumbers_cm⁻¹": [1404, 805, 690], "formation_energy_eV": {"r²SCAN": 3.01, "HSE06": 3.04, "DD-PBE0": 3.44, "HISS": 3.65, "HSE06, relaxed": 3.08}, "of_which_the_images'_correction_in_r²SCAN_eV": 0.09, "to_add_for_a_free_energy_eV": {"for its H, against 0.05 bar of H₂": {"100 °C": 0.29, "250 °C": 0.42}, "note": "Those two gases can't be in equilibrium together. In H₂, water sets a far lower potential for O, which wasn't calculated."}}, {"charge": "0", "starting_structures": "11, of which 7 gave electrons to the conduction band", "hydrogen_is": "H on metal", "hydrogen": [{"nearest_O_Å": 2.594, "its_metals": "Sn at 1.83 Å (5 O), Sn at 2.00 Å (4 O)", "Bader_charge_e": -0.4}], "trapped_electrons": {"of_the_highest_filled_level": "Sn with 4 O has 22% (and gains 0.62 e), Sn with 5 O has 4% (and gains 0.24 e)", "closest_of_those_metals": "Sn–Sn at 3.70 Å, against 3.83 in the perfect film"}, "from_the_chosen_site_Å": 0.31, "film's_change": {"furthest_move": "O by 1.53 Å", "move_over_0.5_Å": "5 O and 2 Zn", "bonds_broken": "1 Sn–O and 7 Zn–O", "bonds_made": "1 Sn–O and 5 Zn–O"}, "trapped_electrons'_Kohn–Sham_level_eV": {"r²SCAN": 0.16, "HSE06": -0.37, "DD-PBE0": -1.14, "HISS": -0.9, "HSE06, relaxed": -0.46}, "formation_energy_eV": {"r²SCAN": 4.44, "HSE06": 4.32, "DD-PBE0": 4.38, "HISS": 4.78, "HSE06, relaxed": 4.32}}, {"charge": "−1", "starting_structures": "131, of which 79 gave electrons to the conduction band and 8 trapped their charge elsewhere in the film", "hydrogen_is": "H on metal", "hydrogen": [{"nearest_O_Å": 2.509, "its_metals": "Sn at 1.80 Å (5 O), Zn at 1.87 Å (4 O)", "Bader_charge_e": -0.45}], "trapped_electrons": {"of_the_highest_filled_level": "Sn with 3 O has 27% (and gains 1.12 e)"}, "from_the_chosen_site_Å": 0.47, "film's_change": {"furthest_move": "O by 1.55 Å", "move_over_0.5_Å": "7 O and 2 Zn", "bonds_broken": "2 Sn–O and 5 Zn–O", "bonds_made": "1 Sn–O and 6 Zn–O"}, "atoms_within_3.5_Å_xyz": "H 0.00 0.00 0.00; Sn -1.56 -0.26 0.87; Zn 0.10 0.82 -1.68; Sn 2.04 0.88 1.01; O -2.20 0.45 -1.13; O 1.69 1.69 -0.92; O -1.62 -2.23 0.34; O -1.54 1.94 1.34; O -0.81 -0.78 2.73; O 0.59 -2.59 -1.53; Zn -0.24 3.06 0.25; O -0.71 2.63 -1.63; O 1.27 -2.52 1.45", "H's_wavenumbers_cm⁻¹": [1549, 894, 626], "trapped_electrons'_Kohn–Sham_level_eV": {"r²SCAN": -0.32, "HSE06": -1.01, "DD-PBE0": -1.81, "HISS": -1.6, "HSE06, relaxed": -1.05}, "formation_energy_eV": {"r²SCAN": 4.81, "HSE06": 4.34, "DD-PBE0": 4.01, "HISS": 4.35, "HSE06, relaxed": 4.29}, "of_which_the_images'_correction_in_r²SCAN_eV": 0.08, "to_add_for_a_free_energy_eV": {"note": "Those two gases can't be in equilibrium together. In H₂, water sets a far lower potential for O, which wasn't calculated."}}], "level_(+1/−1)_from_the_conduction_edge_eV": {"r²SCAN": 0.9, "HSE06": 0.65, "DD-PBE0": 0.28, "HISS": 0.35, "HSE06, relaxed": 0.6}, "stable_charge_at_the_conduction_edge,_before_any_hop": {"r²SCAN": "+1", "HSE06": "+1", "DD-PBE0": "+1", "HISS": "+1", "HSE06, relaxed": "+1"}, "those_methods_agree_on_it": true, "formation_energy_of_this_site's_vacancy_with_no_H,_before_any_settling_elsewhere,_by_charge_eV": {"+2": {"r²SCAN": 3.71, "HSE06": 3.9, "DD-PBE0": 4.69, "HISS": 4.96, "HSE06, relaxed": 3.97}, "0": {"r²SCAN": 3.69, "HSE06": 3.54, "DD-PBE0": 3.61, "HISS": 4.04, "HSE06, relaxed": 3.53}}, "energy_of_filling_it_from_H₂,_for_each_H,_with_electrons_at_the_conduction_edge_eV": {"from charge 0 to +1": {"r²SCAN": -0.68, "HSE06": -0.5, "DD-PBE0": -0.17, "HISS": -0.39, "HSE06, relaxed": -0.45}, "from charge +2 to +1": {"r²SCAN": -0.7, "HSE06": -0.86, "DD-PBE0": -1.25, "HISS": -1.31, "HSE06, relaxed": -0.89}}, "repeats": [{"method": "Exact exchange with RPA correlation in our DFT code, on r²SCAN's orbitals, with a screening cutoff of 200 eV and at the same k-point and structures. The program warns of so coarse a mesh, but in one InGaZnO₄ cell a 2×2×2 one moved a level and two barriers by under 0.01 eV (about 1% of a barrier). The gap and the edge are G₀W₀'s, on r²SCAN, with a 2×2×2 mesh and a screening cutoff of 100 eV, and the images' correction is r²SCAN's.", "cell's_gap_eV": 2.59, "level_(+1/−1)_from_the_conduction_edge_eV": 0.28}], "notes": ["At charge 0, in r²SCAN, HSE06 and relaxed HSE06, the highest filled level lies over the conduction edge or within 0.6 eV of it, so in a larger cell the band may take its electrons.", "At charge −1, the film doesn't go back once the defect is undone, but in r²SCAN stays 0.46 eV over where it began."], "note_on_the_runs": "A run of rough relaxations has up to four, with the time of all and the steps of the longest.", "run_times": ["rough r²SCAN relaxations of a search, in our DFT code, 72 runs (154 atoms): 56 to 1,766 s each on 4 vCPUs (AMD EPYC, AMD EPYC 9755, Intel Xeon).", "relaxations with a learned potential, and not DFT, 2 runs (154 atoms): 6 to 7 s each on one shared H100.", "r²SCAN relaxation and single point, in our DFT code, 8 runs (154 atoms): 128 to 853 s each on 8 vCPUs (AMD EPYC, AMD EPYC 9755, Intel Xeon).", "single points in HSE06, DD-PBE0, HISS, with the search for lower states, in our DFT code, 6 runs (154 atoms): 36 to 138 s each on one H100.", "HSE06 relaxation and single point, in our DFT code, 6 runs (154 atoms): 21 to 98 s each on one H100.", "r²SCAN force constants by finite differences, in our DFT code, 3 runs (154 atoms): 211 to 603 s each on 8 vCPUs (AMD EPYC, AMD EPYC 9755, Intel Xeon).", "the molecule O₂ in each method, in our DFT code (2 atoms): 188 s on 8 vCPUs (Intel Xeon).", "the molecule H₂ in each method, in our DFT code (2 atoms): 237 s on 8 vCPUs (Intel Xeon).", "single point with r²SCAN, then GW, in our DFT code (154 atoms): 39 s on one H100.", "single point with r²SCAN, then the RPA, in our DFT code, 2 runs (154 atoms): 71 to 74 s each on one H100.", "single points in r²SCAN, HSE06, DD-PBE0, HISS, with the search for lower states, in our DFT code (154 atoms): 104 s on one H100.", "single points in HSE06, with the search for lower states, in our DFT code (154 atoms): 38 s on one H100."]}